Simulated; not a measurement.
{"formula": "Pb3GeBr6Cl2", "space_group": "C2/m", "property": "effective masses", "method": {"name": "r²SCAN+rVV10 without spin–orbit coupling or phonons, as the bare bands' conductivity masses, averaged over each edge's carriers at 300 K", "program": "The DFT code and BoltzTraP2 26.3.1", "known_error": "Without spin–orbit coupling, masses in compounds of Tl, Pb, Bi, Po or At can be far off, and in our tests on two lead chalcogenides were about four times the measured ones or more."}, "notes": ["A carrier's mass is the harmonic mean over directions.", "The distance to the next band is the least at one k-point, among the states within 0.1 eV of the edge.", "Spin–orbit coupling on its heavy atoms can change the masses markedly.", "Coordinates of k are in the reciprocal axes of the conventional cell.", "The remaining notes are on the crystal's structure and ground state.", "Without spin–orbit coupling, the gap in r²SCAN+rVV10 of a halide of Tl or Pb is typically about 10% too narrow.", "With spin–orbit coupling a gap in r²SCAN+rVV10 is usually too narrow, so it needn't be nearer the real one than the gap without."], "values": {"electron_mass_mₑ": 0.42, "electron_masses_by_direction_mₑ": {"along b": 0.26, "normal to the ab plane": 0.46, "along a": 0.87}, "electron_density_of_states_mass_mₑ": 0.44, "effective_density_of_conduction_states_at_300_K_per_cm3": 7.4e+18, "conduction_bottom_at": "Γ", "distance_to_the_next_conduction_band_eV": 0.35, "hole_mass_mₑ": 1.1, "hole_masses_by_direction_mₑ": {"along b": 0.78, "at 19° from the normal to the ab plane": 0.87, "at 19° from a": 2.6}, "hole_density_of_states_mass_mₑ": 1.4, "effective_density_of_valence_states_at_300_K_per_cm3": 4.3e+19, "valence_top_at": "zone-boundary point k = (1, 0, 0)", "distance_to_the_next_valence_band_eV": 0.5}, "structure": {"cell": {"a": 14.52, "b": 8.512, "c": 6.453, "beta": 92.6}, "sites": [["Pb", "2a", 0, 0, 0], ["Pb", "4f", 0.25, 0.25, 0.5], ["Ge", "2d", 0, 0.5, 0.5], ["Br", "4i", 0.3481, 0, 0.7582], ["Br", "8j", 0.0809, 0.2638, 0.7528], ["Cl", "4i", 0.1714, 0, 0.2441]], "relaxed_in": "r²SCAN+rVV10", "starting_structure": "a calculated one from the Alexandria database"}, "ground_state": {"method": "r²SCAN+rVV10", "program": "dft", "energy_above_hull_meV_per_atom": 68, "magnetic_order": "none"}, "run_times": {"this_property": ["r²SCAN+rVV10 single point with band energies, 6 runs (12 atoms, 24 k-points): from 9 s (bands at 48 k-points) to 45 s (bands at 320 k-points) on 16 vCPUs (Intel Xeon), summing to 2.0 min.", "r²SCAN+rVV10 single point with band energies (12 atoms, 24 k-points, bands at 1 k-point): 15 s on 4 vCPUs (Intel Xeon).", "BoltzTraP2, band interpolation and Boltzmann transport (12 atoms, 5 bands, 620 irreducible k-points): 22 s on 4 vCPUs (AMD EPYC).", "Together these used 35 vCPU-minutes."]}}